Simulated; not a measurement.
{"formula": "MnPt5", "space_group": "P4/mmm", "property": "electric field gradients and quadrupole couplings", "method": {"name": "r²SCAN", "program": "dft", "known_error": "In our tests on 74 crystals, none a known magnet or with a U, 83 quadrupole couplings lay typically 10% from the measured ones, but small ones can be far off, and in four salts with nearly degenerate d orbitals Fe's Mössbauer splittings were mostly 1.6 to 3 times too large."}, "notes": ["Spin–orbit coupling is left out, which can move the gradients at and beside Pt. In our tests it moved some heavy elements' by next to nothing, and Bi's in Bi₂Se₃ by over half.", "The gradients are those of the magnetic state, whose order, uneven filling of the orbitals or slight distortion can give a site a gradient or an asymmetry that the structure's symmetry forbids.", "The remaining notes are on the crystal's structure and ground state.", "r²SCAN can give a metal moments that are too large, or that the real one lacks, and can choose the wrong order."], "caution": "Some of these results are doubtful; see the notes after them.", "structure": {"cell": {"a": 2.768, "c": 11.787}, "sites": [["Mn", "1a", 0, 0, 0], ["Pt", "1d", 0.5, 0.5, 0.5], ["Pt", "2g", 0, 0, 0.331], ["Pt", "2h", 0.5, 0.5, 0.157]], "relaxed_in": "r²SCAN", "starting_structure": "a calculated one from the Alexandria database"}, "values": {"sites": null}, "ground_state": {"method": "r²SCAN", "program": "dft", "energy_above_hull_meV_per_atom": 89, "magnetic_order": "antiferromagnetic"}, "notes_on_the_results": {"notes": ["The gradients are for atoms at rest. Vzz is the tensor's principal value of largest size, in 10²¹ V/m², and η its asymmetry. A site's number counts its element's sites in the structure's order. None is given as a value, since a gradient at Pt didn't settle.", "At Pt1, Vzz = −0.64 along c and η = 0. A coarser mesh of k-points changes it by 24%.", "The gradient at Pt2 didn't settle, since its Vzz of about −0.64 changes by 0.53 on a coarser mesh of k-points.", "At Pt3, Vzz = +4.84 along c and η = 0. A coarser mesh of k-points changes it by 5%.", "By Löwdin's projections, Pt1's d orbitals hold 8.95 electrons, and dxy + dx²−y² − (dxz + dyz)/2 − dz² is −0.01, with z along the axis of Vzz; Pt3's d orbitals hold 9.04 electrons, and dxy + dx²−y² − (dxz + dyz)/2 − dz² is −0.06, with z along the axis of Vzz. These counts move charge from anions to cations, so they compare only between sites with like neighbours, and to about 0.03 electron. A positive imbalance makes Vzz more positive, but uneven p orbitals, which aren't counted, often outweigh it.", "Vzz at other sites: Mn −2.19.", "At another element's site that isn't called unsure, a coarser mesh of k-points may change the gradient by up to a quarter, or by 0.04 × 10²¹ V/m² where it is small.", "The remaining notes are on the crystal's structure and ground state.", "The crystal lies 89 meV per atom above another structure of this formula, one from Alexandria in space group Cmmm."]}, "run_times": {"this_property": ["r²SCAN single point with electric field gradients, 2 runs (12 atoms, spin-polarised, 800 eV cutoff): 52 s (486 k-points) and 2.3 min (1,024 k-points) on 16 vCPUs (Intel Xeon).", "r²SCAN single point (12 atoms, 486 k-points, spin-polarised): 44 s on 16 vCPUs (Intel Xeon).", "Together these used 63 vCPU-minutes."]}}